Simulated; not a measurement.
{"formula": "Sr2AuN", "space_group": "Cmcm", "property": "phonon-limited electrical resistivity", "method": {"name": "An attempt at harmonic phonons and their coupling to the electrons by linear response in r²SCAN, without spin–orbit coupling", "program": "dft", "known_error": "In our tests it gave 0.35 to 1.6 times the measured resistivities of 37 compounds, and typically 0.85 times."}, "caution": "The crystal's structure or ground state is in some doubt; see the notes after the results.", "structure": {"cell": {"a": 3.751, "b": 19.083, "c": 5.252}, "sites": [["Sr", "4c", 0, 0.1003, 0.25], ["Sr", "4c", 0, 0.2854, 0.25], ["Au", "4c", 0, 0.4602, 0.25], ["N", "4c", 0, 0.6921, 0.25]], "relaxed_in": "r²SCAN", "starting_structure": "a measured one from the Crystallography Open Database"}, "values": {"resistivity_300K_microohm_cm": null}, "ground_state": {"method": "r²SCAN", "program": "dft", "energy_above_hull_meV_per_atom": 3, "magnetic_order": "none"}, "notes_on_the_results": {"notes": ["No value is given. On its mesh of k-points, and without spin–orbit coupling, r²SCAN gives it a gap of about 0.1 eV, so the linear response wasn't started. The crystal may be a semiconductor, or a semimetal whose small pockets that mesh misses.", "The remaining notes are on the crystal's structure and ground state.", "The ground state's bands, in r²SCAN, touch or overlap only slightly, and that functional can close a real gap."]}, "run_times": {"this_property": ["r²SCAN single point, 3 runs (8 atoms): from 4 s (48 k-points) to 19 s (240 k-points) on 4 vCPUs (Intel Xeon 6975P-C), summing to 34 s.", "r²SCAN relaxation (8 atoms, 120 k-points, 2 steps): 12 s on 4 vCPUs (Intel Xeon 6975P-C).", "Together these used 3.1 vCPU-minutes."]}}